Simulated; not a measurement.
{"formula": "MgZnSe2", "space_group": "I-42d", "property": "point defect", "of": {"defect": "interstitial H"}, "method": {"name": "r²SCAN+rVV10 supercell at one k-point, searched from several starting structures in PBEsol, corrected for its size, and set against HSE06's band edges", "program": "VASP 6.6.1, with our DFT code for the band edges and the permittivity, and pydefect 0.10.1 for the correction", "known_error": "Hydrogen's levels were 0.07 eV from measured ones on average in eight semiconductors, though in wide gaps it came out deep where a shallow state is also seen; formation energies were 0.5 eV off for Schottky and Frenkel pairs, nearly all in halides, and a like calculation of neutral oxygen vacancies was 0.8 eV off."}, "notes": ["Charges from +1 to −1 were calculated, in a supercell of 48 atoms whose images lie 10.8 Å apart. There, at one mean-value k-point, away from Γ, VASP relaxed nine defect structures with PBEsol, and then, with r²SCAN+rVV10, the best at each charge that the defect held. A relaxation stops, often at its first step in the second functional, once it is predicted to gain under 4 meV more in the first or 8 meV in the second, and that gain is counted. One that runs out of steps may have up to 50 meV left. The size correction (after Kumagai and Oba) uses a static permittivity of 7.8 to 7.9 by axis.", "H₂ is taken as no richer than at 1000 K and 1 bar, and all else is at 0 K.", "Only its likeliest places were calculated, so a lower one may have been missed. Only the nearest neighbours are listed, so longer bonds may be left out. HSE06 often makes so wide a gap too narrow, by a few tenths of an eV or, in the widest, by over 2 eV, so levels may lie further from one edge or both than is given, and one just inside the true gap may be missed. The edges' error also passes into the formation energies of charged states, and of those with a shallow or localised carrier.", "The remaining notes are on the crystal's structure and ground state.", "The gap in r²SCAN+rVV10 is typically 20 to 30% too narrow, by our tests."], "caution": "Some of these results are doubtful; see the notes after them.", "values": {"host_band_gap_eV": 3.06, "stable_charges": [1, -1], "transition_levels": [{"charges": "+1/-1", "above_valence_band_eV": 1.74, "below_conduction_band_eV": 1.32}], "formation_energy_with_fermi_level_at_valence_band_top_eV": {"+1": 0.45, "-1": 3.93}, "formation_energy_with_fermi_level_in_mid_gap_eV": 1.98, "growth_for_these_energies": {"favours_the_defect": "most", "chemical_potentials_from_elements_at_0_K_eV": {"H": -0.71}, "in_equilibrium_with": ["H₂ gas at 1000 K and 1 bar"]}}, "structure": {"cell": {"a": 5.8, "c": 11.514}, "sites": [["Mg", "4a", 0, 0, 0], ["Zn", "4b", 0, 0, 0.5], ["Se", "8d", 0.2657, 0.25, 0.125]], "relaxed_in": "r²SCAN+rVV10", "starting_structure": "a calculated one from the Alexandria database"}, "ground_state": {"method": "r²SCAN+rVV10", "program": "our DFT code", "energy_above_hull_meV_per_atom": 25, "magnetic_order": "none"}, "notes_on_the_results": {"notes": ["Aligned by the mean electrostatic potential, HSE06's valence-band top lies 0.34 eV below r²SCAN+rVV10's, and its conduction-band bottom 0.15 eV above r²SCAN+rVV10's, whose gap is 2.57 eV with the supercell's settings. Unless it is said below, a deep level stays put while those edges move, so its depth changes by that edge's shift.", "The level (+1/−1) takes more than one electron at once (negative U), and there the charge 0 lies 0.31 eV higher with its electron self-trapped (and its self-interaction taken out).", "At a charge of +1, it has 1 Se at 1.49 Å. At a charge of −1, it has 1 Zn at 1.74 Å and 2 Mg at 2.03 to 2.06 Å, and one Zn atom has moved 0.8 Å towards it.", "The following capture's numbers are only for information, and aren't settled, since one of its two states is never stable. At a charge of 0 the defect can capture a hole from the valence-band top, which frees 2.05 eV. The atoms then move, by 4.2 amu^½ Å in mass-weighted distance, and give 1.01 eV to phonons, so the emission peaks at 1.04 eV. Of that relaxation, 0.11 eV is the correction for the cell's size, mostly for the ions' polarisation beyond it. The motion and its forces are only those within the cell. By the forces that set off that motion, the phonons' mean energy is 134 meV, and so the Huang–Rhys factor is 7.5. That makes the band 0.87 eV wide at half its height in the cold, and 0.87 eV at 300 K. The two states' parabolas cross 0.27 eV up, which is the classical barrier to capture without light. Any error in HSE06's gap passes into these energies. This capture is at the level (+1/0), 2.05 eV above the valence-band top and 1.01 eV below the conduction-band bottom. That isn't among the levels above, since the state at a charge of 0 misses being stable by 0.31 eV where it comes nearest. In that state the electron traps itself. 38% of its orbital is on one Se, with 21% on one Zn and 13% on one H nearby. The Se's bond to H, of 1.49 Å, lengthens by 0.31 Å, its bond to Zn, of 2.52 Å, shortens by 0.09 Å, and its 2 bonds to Mg, of 2.62 Å, shorten by 0.09 Å. The Se moves 0.21 Å relative to those neighbours.", "With the Fermi level at the valence-band top, the formation energy is 2.50 eV at a charge of 0. By these runs that charge is never stable.", "Another form of this crystal is 1 meV per atom lower, so this one may be unstable to a distortion that this supercell can't hold."]}, "run_times": {"this_property": ["Our DFT code, r²SCAN single point, 2 runs (8 atoms): 7 s (75 k-points) and 12 s (200 k-points) on 4 vCPUs (AMD EPYC).", "Our DFT code, r²SCAN single point with band energies, 3 runs (8 atoms): from 9 s (75 k-points, bands at 3 k-points) to 16 s (75 k-points, bands at 49 k-points) on 4 vCPUs (AMD EPYC), summing to 34 s.", "Our DFT code, HSE06 single point (8 atoms, 75 k-points): 32 s on 16 vCPUs (AMD EPYC).", "Our DFT code, r²SCAN DFPT Γ-point phonons, permittivity and Born charges with their ground state (8 atoms, 75 k-points, further k-points of its own for the field's response): 28 s on 16 vCPUs (AMD EPYC).", "pydefect, finite-size charge corrections, 13 runs: 2 to 5 s each on 4 vCPUs, summing to 41 s.", "Its runs, timed or not, include those on the perfect crystal, and any on an element, but not those behind its hull of competing phases."]}}